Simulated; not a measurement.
{"formula": "K3Tl3CrBr8", "space_group": "C2/m", "property": "Bader charges", "method": {"name": "r²SCAN+U+rVV10 (U = 1 eV on Cr), with Bader's analysis of the density", "program": "our DFT code", "known_error": "In our tests on over 100 crystals, our DFT code's and VASP's mean charges of an element differed by 0.01 e in the median, and by about 0.3 e at most, in perchlorates, where our DFT code's match a calculation with all the electrons."}, "notes": ["Sites are numbered by element in the order of the structure's list, and are given only where an element's atoms differ by 0.05 e or more.", "A Bader charge is not an oxidation state: in a salt it's usually smaller, and in an alloy it also counts how the atoms share the space.", "Our own script averages the atoms' charges, and gives any maximum of the density on a bond between two like atoms of a non-metal or metalloid to those atoms.", "The values leave out spin–orbit coupling.", "The remaining notes are on the crystal's structure and ground state.", "In our tests on five chlorides and bromides, the gap in r²SCAN with a U was up to 1.5 eV too narrow.", "r²SCAN+U+rVV10 can choose the wrong magnetic order, or give one to a crystal that really has none.", "With a U, an order of the d orbitals can distort a crystal far more than it really does."], "caution": "The crystal's structure or ground state is in some doubt; see the notes after the results.", "values": {"mean_charges_e": {"K": 0.84, "Tl": 0.68, "Cr": 1.3, "Br": -0.73}, "charges_of_unlike_sites_e": {"Br1": -0.75, "Br2": -0.76, "Br3": -0.71}, "mean_basin_volumes_Å3": {"K": 21.8, "Tl": 33.3, "Cr": 13.3, "Br": 40.3}}, "structure": {"cell": {"a": 15.812, "b": 9.115, "c": 9.228, "beta": 124.68}, "sites": [["K", "2a", 0, 0, 0], ["K", "4e", 0.25, 0.25, 0], ["Tl", "2d", 0, 0.5, 0.5], ["Tl", "4f", 0.25, 0.25, 0.5], ["Cr", "2b", 0, 0.5, 0], ["Br", "4i", 0.2475, 0, 0.2418], ["Br", "4i", 0.2664, 0, 0.7695], ["Br", "8j", 0.0018, 0.2981, 0.8029]], "relaxed_in": "r²SCAN+U+rVV10 (U = 1 eV on Cr)", "starting_structure": "a calculated one from the Alexandria database"}, "ground_state": {"method": "r²SCAN+U+rVV10", "program": "our DFT code", "energy_above_hull_meV_per_atom": 48, "magnetic_order": "ferromagnetic", "kind_of_order_is_decided_in_this_method": false}, "notes_on_the_results": {"notes": ["The basins leave out 8% of the cell, where the density is under 0.001 electrons per bohr³.", "The remaining notes are on the crystal's structure and ground state.", "The crystal's relaxation began in space group R-3m with 15 atoms in the primitive cell, and didn't keep that symmetry.", "The magnetic order is undecided, since the lowest states are too close to rank with confidence. The spins lie 9.1 Å or more apart and hardly couple, so they would be paramagnetic at all but the lowest temperatures.", "The gap depends on the order: in r²SCAN+U+rVV10 and on the same k-points, another state, with opposed spins and no net moment, has a gap that is 0.10 eV wider."]}, "run_times": {"this_property": ["Our DFT code, r²SCAN+U+rVV10 single point with Bader charges (15 atoms, 4×4×4 k-mesh, spin-polarised): 40 s on 16 vCPUs (Intel Xeon)."]}}